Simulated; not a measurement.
{"formula": "Cs2SnP2Se6", "space_group": "P2_1/c", "property": "relaxed structure and ground state", "method": {"name": "LAK", "program": "VASP 6.6.1", "in_general": "The crystal is relaxed with density functional theory in VASP, a plane-wave PAW code, using LAK, a meta-GGA functional, with spin. DFT starts from a learned potential's guess (PET-MAD or PET-OMat) where that lies near the starting structure, and from the starting structure too where the guess goes far. A few collinear magnetic orders are tried wherever a moment survives, and the relaxation keeps the starting symmetry unless such an order lowers it. All this is at 0 K, for perfectly ordered crystals, without zero-point energy, spin–orbit coupling, a Hubbard U or long-range dispersion forces. VASP gives the energies, forces and stresses, and our own optimiser moves the atoms and the cell, with the stress corrected for the finite cutoff."}, "structure": {"cell": {"a": 10.299, "b": 12.799, "c": 11.78, "beta": 94.01}, "sites": [["Cs", "4e", 0.107, 0.1586, 0.1042], ["Cs", "4e", 0.3369, 0.6535, 0.8362], ["Sn", "4e", 0.2899, 0.0262, 0.7208], ["P", "4e", 0.0117, 0.042, 0.415], ["P", "4e", 0.4661, 0.579, 0.4637], ["Se", "4e", -0.0088, 0.5804, 0.7815], ["Se", "4e", 0.1604, 0.6466, 0.1078], ["Se", "4e", 0.196, 0.1227, 0.4224], ["Se", "4e", 0.2506, 0.5578, 0.4325], ["Se", "4e", 0.4814, 0.2014, 0.9162], ["Se", "4e", 0.4532, 0.096, 0.2026]], "relaxed_in": "LAK", "starting_structure": "a measured one from the Crystallography Open Database", "before_relaxation": {"space_group": "P2_1/c", "cell": {"a": 10.23, "b": 12.99, "c": 10.95, "beta": 94.53}, "sites": [["Cs", "4e", 0.114, 0.1658, 0.0978], ["Cs", "4e", 0.3426, 0.6563, 0.8407], ["Sn", "4e", 0.2774, 0.0184, 0.7303], ["P", "4e", 0.022, 0.0396, 0.4123], ["P", "4e", 0.4707, 0.5792, 0.4663], ["Se", "4e", 0.0004, 0.5792, 0.7695], ["Se", "4e", 0.1366, 0.6526, 0.1178], ["Se", "4e", 0.2126, 0.1068, 0.4346], ["Se", "4e", 0.2551, 0.5718, 0.4591], ["Se", "4e", 0.4426, 0.1911, 0.9076], ["Se", "4e", 0.4643, 0.094, 0.217]]}}, "values": {"volume_Å3_per_atom": 35.21, "density_g_per_cm3": 3.95, "formation_energy_eV_per_atom": -0.701, "band_gap_eV": 2.45, "least_direct_gap_eV": 2.51, "magnetic_order": "none"}, "measured": ["Measured at 293 K: a = 10.230 Å, b = 12.990 Å, c = 10.950 Å and β = 94.53° (Haynes et al., Journal of the American Chemical Society, 2017; COD 4131436). The relaxed volume is 6.8% larger. In the measured cell, the relaxed fractional coordinates put the farthest atom 0.42 Å from its measured place. One Cs atom's nearest Sn in the measured crystal lies at 4.40 Å, and in the relaxed one those two lie 4.27 Å apart. Either the calculation or the measurement may be at fault, since published coordinates are often much less sure than the cell."], "notes_on_the_results": {"notes": ["Relaxed Cs₂SnP₂Se₆: space group P2_1/c, 44 atoms in the primitive cell, 35.21 Å³ per atom, 3.95 g/cm³", "Neighbours: Cs1 has 8 Se at 3.68 to 4.37 Å [2 more Se at 4.52 to 4.61 Å]. Cs2 has 9 Se at 3.67 to 4.05 Å. Sn has 4 Se at 2.77 to 3.15 Å [SnSe₄, all to one side, with angles of 74 to 156°; 2 more Se at 3.68 to 3.79 Å]. P1 and P2 have 3 Se at 2.15 to 2.24 Å and 1 P at 2.29 to 2.30 Å. Se1, Se2 and Se4 have 1 P at 2.22 to 2.24 Å, 1 Sn at 2.77 to 2.97 Å (P–Se–Sn 83 to 89°) and 3 Cs at 3.69 to 4.37 Å. Se3 has 1 P at 2.16 Å and 3 Cs (1 at 3.68, 1 at 3.82 and 1 at 3.98 Å). Se5 has 1 P at 2.15 Å and 2 Cs at 3.67 and 3.83 Å. Se6 has 1 P at 2.19 Å, 1 Sn at 3.15 Å (P–Se–Sn 81°) and 3 Cs (1 at 3.76, 1 at 3.79 and 1 at 3.91 Å). The shortest Sn–P distance is 3.50 Å and Cs–P 3.93 Å.", "DFT ends in this structure from a learned potential's guess, which lay near the starting structure.", "Formation energy: −0.701 eV per atom, from bcc Cs (space group Im-3m), grey Sn (space group Fd-3m), black P (space group Cmce; measured enthalpies usually start from red P or else from white P, which lies higher) and trigonal Se (space group P3_121).", "Magnetism: no moments survive from a start with parallel spins.", "Band gap (LAK): 2.45 eV, indirect, from the zone-boundary point k = (0.5, 0, 0) to Γ. The least direct gap is 2.51 eV, at a point near k = (0.22, 0, 0.09). Here k is in the reciprocal axes of the conventional cell."]}, "run_times": {"this_calculation": ["The learned potential PET-MAD, first guess at the structure, which DFT may not use (44 atoms): 12 s on 4 vCPUs (AMD EPYC).", "VASP, LAK single point (44 atoms, 4 k-points, spin-polarised, light settings): 21 min on 16 vCPUs (AMD EPYC).", "The learned potential PET-OMat, finite-difference Hessian to precondition DFT's relaxation, 3 runs (44 atoms): 14 to 17 s each on 4 vCPUs (AMD EPYC), summing to 47 s.", "VASP, LAK relaxation, 2 runs (44 atoms, 4 k-points): 35 min (3 steps) and 92 min (12 steps) on 16 vCPUs (AMD EPYC).", "VASP, LAK relaxation (44 atoms, 16 k-points, 3 steps): 26 min on 32 vCPUs (AMD EPYC).", "VASP, LAK single point with band energies (44 atoms, 8 k-points, bands at 71 k-points): 1.8 h on 16 vCPUs (AMD EPYC).", "Together these used 82 vCPU-hours."]}}